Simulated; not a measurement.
{"formula": "K4(H2P2O7)2·H2O", "space_group": "C2/c", "property": "point defect", "of": {"defect": "H vacancy", "site": ["H", "8f", 0.0911, 0.2983, 0.65]}, "method": {"name": "HSE06 supercell at one k-point, with the atoms held where r²SCAN left them after a search in PBEsol, and corrected for its size", "program": "VASP 6.6.1, with our DFT code for the band gap and the permittivities, and pydefect 0.10.1 for the correction"}, "notes": ["The remaining notes are on the crystal's structure and ground state.", "The gap in r²SCAN is typically 20 to 30% too narrow, by our tests."], "caution": "Some of these results are doubtful; see the notes after them.", "structure": {"cell": {"a": 18.031, "b": 6.925, "c": 14.262, "beta": 121.07}, "sites": [["K", "8f", 0.0164, 0.2233, 0.3961], ["K", "8f", 0.2232, 0.4079, 0.3711], ["H", "8f", 0.0494, 0.4122, 0.7868], ["H", "8f", 0.0911, 0.2983, 0.65], ["H", "8f", 0.1461, 0.2398, 0.9665], ["P", "8f", 0.1409, 0.0937, 0.7846], ["P", "8f", 0.1697, 0.4456, 0.0939], ["O", "4e", 0, 0.5009, 0.25], ["O", "8f", 0.0828, 0.1565, 0.6608], ["O", "8f", 0.1112, 0.4856, 0.1377], ["O", "8f", 0.1142, 0.1009, 0.3003], ["O", "8f", 0.148, 0.2394, 0.0389], ["O", "8f", 0.1444, 0.2548, 0.8581], ["O", "8f", 0.1751, 0.4044, 0.5224], ["O", "8f", 0.2354, 0.0826, 0.7962]], "relaxed_in": "r²SCAN", "starting_structure": "a calculated one from the Materials Project"}, "values": {"stable_charges": null, "transition_levels": null}, "ground_state": {"method": "r²SCAN", "program": "our DFT code", "energy_above_hull_meV_per_atom": 14, "magnetic_order": "none"}, "notes_on_the_results": {"notes": ["Charges from +1 to −1 were calculated, in a supercell of 116 atoms whose images lie 9.7 Å apart. There, at one mean-value k-point, away from Γ, VASP relaxed seven defect structures with PBEsol, and then, with r²SCAN, the best at each charge that the defect held. A relaxation stops, often at its first step in the second functional, once it is predicted to gain under 4 meV more in the first or 8 meV in the second, and that gain is counted. One that runs out of steps may have up to 50 meV left. The size correction (after Kumagai and Oba) uses a static permittivity of 5.0 to 5.6 by axis. Of three sites it is on the one that is lowest at a charge of −1, by 0.09 and 1.50 eV in PBEsol. Its other charges were started only there, and on another site its levels may differ.", "VASP then ran HSE06 on three of the defect's structures and on the perfect cell, with the atoms held. Those are the states that were stable in r²SCAN or might become so, and the hybrid hasn't tested any other charge. The valence-band top is the perfect cell's highest level, moved by r²SCAN's step from its k-point to the true top, and the gap of 7.1 eV is HSE06's by our DFT code.", "Its levels in HSE06 aren't settled, since not every run finished soundly.", "Counting from the valence-band top, the study from r²SCAN's energies, in the same gap, has (+1/0) at 0.35 eV; (0/−1) at 1.84 eV.", "These further numbers aren't settled. By HSE06's own states, at 0 and −1, (0/−1) lies 1.63 eV above the valence-band top."], "on_the_method": {"known_error": "This sort of defect wasn't checked systematically, but donors' levels deeper than 0.1 eV were 0.3 eV from measured ones on average, and anion vacancies' 0.5 eV."}}, "run_times": {"this_property": ["Our DFT code, r²SCAN single point (58 atoms, 24 k-points): 20 s on 16 vCPUs (Intel Xeon).", "Our DFT code, HSE06 single point with band energies (58 atoms, 12 k-points, bands at 1 k-point): 8.8 min on 32 vCPUs (Intel Xeon).", "Our DFT code, r²SCAN single point with band energies (58 atoms, 30 k-points, bands at 4 k-points): 28 s on 16 vCPUs (Intel Xeon).", "Our DFT code, r²SCAN DFPT Γ-point phonons, permittivity and Born charges with their ground state (58 atoms, 24 k-points, further k-points of its own for the field's response): 7.4 min on 16 vCPUs (Intel Xeon).", "pydefect, finite-size charge corrections, 7 runs: 2 to 4 s each on 4 vCPUs, summing to 20 s.", "Its runs, timed or not, include those on the perfect crystal, and the semilocal search for the defect's structures."]}}